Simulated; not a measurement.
{"material": "amorphous Al₂Hf₂O₇ on InGaAs₂", "family": "amorphous insulators on silicon, germanium and other cubic channels", "design": {"channel": "InGaAs2", "host": "Al", "guest": "Hf", "share": 0.5, "nitrogen": 0}, "what": "one periodic stack of amorphous Al₂Hf₂O₇ and InGaAs₂(001), with two interfaces", "formula": "Al28Ga24Hf28In24As40O110", "method": "A stack is periodic, with two abrupt interfaces on InGaAs₂(001), and has no native oxide, interlayer, hydrogen or fixed charge. Both of the channel's faces end in Ga and In. The insulator has just enough extra anions to take the electrons of the faces' cut bonds. The channel is an unstrained, ordered cell of eight atoms, and not a random alloy. The insulator was melted and quenched between the faces by the learned potential PET-MAD, with every mass set to 25 u, under restraints that keep the channel whole, its back bonds free of anions, the anions apart and the film unpolarised. Then r²SCAN relaxed it for up to about eight steps at one k-point, with the channel's inner planes held, and lined up the two sides by the potentials at their atoms. The insulator's edges are medians over 6 cells of the glass alone, which PET-MAD quenched and r²SCAN relaxed. They are from PBE0 with 1/ε∞ of exact exchange, in one snapshot of PET-MAD's zero-point and 300 K vibrations. The channel's edges are HSE06's at r²SCAN's lattice, with the valence edge raised as spin–orbit coupling raises r²SCAN's. The code is our DFT code, but for the channel's lattice and spin–orbit shift and the glass's ε∞, which are VASP's.", "check_against_measurements": {"summary": "This method failed its check, against internal photoemission from one group on 12 channels and photoemission from seven groups on silicon. Between channels, a change in the insulator's conduction edge over the channel's valence edge was 0.68 eV off (root mean square), where 0.5 was allowed and predicting no change gives 0.70. A change of insulator was 0.69 eV off for electrons, against 0.64, and 0.87 for holes, against 0.92. Without silica, both were about twice as far off as predicting no change. Against internal photoemission, the conduction edges of insulators other than silica lay 0.5 eV too low on silicon, on average, and 0.5 eV too high on germanium. Barriers for holes were 0.7 eV too high on average, and Al₂O₃'s and HfO₂'s on silicon 0.9 to 2.3 eV too high. Nine of the alloy channels weren't compared, SiGe among them. The channel's gap, which the barrier for electrons subtracts, is unchecked, as are the density, the permittivity and the bonds.", "properties": {}}, "caveats": ["The potential feels no long-range field, and it sets where the ions near the interface end up, and so the interface's dipole. Melting eight pairs again in r²SCAN moved their mean barriers by up to 0.7 eV, and the standard errors leave that out.", "A stack has a gap if r²SCAN gives it over 0.3 eV at its one k-point. The others are averaged in, and the mean is unsound if they are the majority.", "By our own rule, a cell is partly crystallised if its cations' strongest Bragg peak is over half a perfect crystal's. Glassy ones have 0.15 to 0.4 of it, and some lie between.", "The hybrid's gaps of these glasses can miss those of real films by about 2 eV either way. Silica's is 9.9 eV against a measured 8.9 (Afanas'ev and Stesmans, 2000)."], "against_photoemission": "This very pair wasn't compared. In the check's Al₂O₃ on InGaAs₂, the insulator's conduction edge over the channel's valence edge is 0.27 eV below one group's measured value, and the barrier for holes is 1.33 eV above what follows from that group's gap of the insulator. In the check's HfO₂ on InGaAs₂, the insulator's conduction edge over the channel's valence edge is within 0.1 eV of one group's measured value, and the barrier for holes is 0.55 eV above what follows from that group's gap of the insulator. This design may miss by another amount.", "this_stack": {"electron_barrier_ev": 3.696, "hole_barrier_ev": 2.426, "r2scan_gap_at_one_k_point_ev": 1.448}, "mean_of_all_stacks": {"electron_barrier_ev": 3.043, "hole_barrier_ev": 3.079, "percent_with_a_gap": 100.0}, "partly_crystallised": false, "strongest_bragg_peak_of_the_cations": 0.229, "mean_atom_of_the_channel_faces": {"bonds_to_insulator_anions": 2.188, "bonds_to_insulator_cations": 0.125, "bonds_along_the_face": 0.0, "share_with_under_four_bonds": 0.0}, "largest_force_left_ev_angstrom": 0.12, "quench_ps": 13.8, "structure_from_learned_potential": {"lattice_angstrom": [[11.782, 0.0, 0.0], [0.0, 11.782, 0.0], [0.0, 0.0, 31.936]], "sites_fractional": [["Ga", 0.0266, 0.0305, 0.451], ["In", 0.2405, 0.2519, 0.4533], ["Ga", 0.0081, 0.5294, 0.456], ["In", 0.2285, 0.7352, 0.4535], ["Ga", 0.4687, 0.0187, 0.4678], ["In", 0.7984, 0.2813, 0.477], ["Ga", 0.5306, 0.5151, 0.468], ["In", 0.7179, 0.7651, 0.464], ["As", 0.1129, 0.3899, 0.4126], ["As", 0.3868, 0.1362, 0.4118], ["As", 0.1181, 0.8807, 0.4094], ["As", 0.3957, 0.6245, 0.4192], ["As", 0.6365, 0.3764, 0.4227], ["As", 0.8832, 0.1433, 0.4161], ["As", 0.5994, 0.8963, 0.4171], ["As", 0.8782, 0.6526, 0.417], ["Ga", 0.0017, 0.2549, 0.3678], ["In", 0.2575, 0.0065, 0.3665], ["Ga", 0.9982, 0.7548, 0.367], ["In", 0.2595, 0.5067, 0.369], ["Ga", 0.5127, 0.2601, 0.3706], ["In", 0.7508, 0.0037, 0.3708], ["Ga", 0.5019, 0.7562, 0.3705], ["In", 0.7553, 0.506, 0.3716], ["As", 0.1151, 0.125, 0.3228], ["As", 0.385, 0.375, 0.3228], ["As", 0.1151, 0.625, 0.3228], ["As", 0.385, 0.875, 0.3228], ["As", 0.6151, 0.125, 0.3228], ["As", 0.885, 0.375, 0.3228], ["As", 0.6151, 0.625, 0.3228], ["As", 0.885, 0.875, 0.3228], ["Ga", 0.0, 0.0, 0.2767], ["In", 0.25, 0.25, 0.2767], ["Ga", 0.0, 0.5, 0.2767], ["In", 0.25, 0.75, 0.2767], ["Ga", 0.5, 0.0, 0.2767], ["In", 0.75, 0.25, 0.2767], ["Ga", 0.5, 0.5, 0.2767], ["In", 0.75, 0.75, 0.2767], ["As", 0.1151, 0.375, 0.2306], ["As", 0.385, 0.125, 0.2306], ["As", 0.1151, 0.875, 0.2306], ["As", 0.385, 0.625, 0.2306], ["As", 0.6151, 0.375, 0.2306], ["As", 0.885, 0.125, 0.2306], ["As", 0.6151, 0.875, 0.2306], ["As", 0.885, 0.625, 0.2306], ["Ga", 0.0, 0.25, 0.1845], ["In", 0.25, 0.0, 0.1845], ["Ga", 0.0, 0.75, 0.1845], ["In", 0.25, 0.5, 0.1845], ["Ga", 0.5, 0.25, 0.1845], ["In", 0.75, 0.0, 0.1845], ["Ga", 0.5, 0.75, 0.1845], ["In", 0.75, 0.5, 0.1845], ["As", 0.1151, 0.125, 0.1383], ["As", 0.385, 0.375, 0.1383], ["As", 0.1151, 0.625, 0.1383], ["As", 0.385, 0.875, 0.1383], ["As", 0.6151, 0.125, 0.1383], ["As", 0.885, 0.375, 0.1383], ["As", 0.6151, 0.625, 0.1383], ["As", 0.885, 0.875, 0.1383], ["Ga", 0.0077, 0.9917, 0.0968], ["In", 0.261, 0.244, 0.0882], ["Ga", 0.0026, 0.4969, 0.0934], ["In", 0.2608, 0.7401, 0.0948], ["Ga", 0.4939, 0.006, 0.0906], ["In", 0.7638, 0.2354, 0.0938], ["Ga", 0.5073, 0.4946, 0.0931], ["In", 0.7478, 0.7498, 0.0905], ["As", 0.1147, 0.3705, 0.0443], ["As", 0.392, 0.123, 0.0352], ["As", 0.1354, 0.8798, 0.0535], ["As", 0.3843, 0.6128, 0.0449], ["As", 0.6385, 0.3747, 0.0511], ["As", 0.8831, 0.0899, 0.0512], ["As", 0.6022, 0.8754, 0.0456], ["As", 0.8903, 0.6214, 0.0457], ["Ga", 0.0082, 0.2094, 0.0102], ["In", 0.2431, 0.9786, 0.9911], ["Ga", 0.02, 0.7556, 0.0123], ["In", 0.2117, 0.5338, 0.0013], ["Ga", 0.5479, 0.2473, 0.0004], ["In", 0.7267, 0.9976, 0.9966], ["Ga", 0.4715, 0.764, 0.0017], ["In", 0.8064, 0.4482, 0.0034], ["O", 0.7845, 0.1574, 0.6038], ["Al", 0.6059, 0.0203, 0.7855], ["Hf", 0.4361, 0.4287, 0.8436], ["O", 0.7978, 0.2285, 0.8058], ["O", 0.3778, 0.0384, 0.8974], ["O", 0.9959, 0.8508, 0.9669], ["Al", 0.6308, 0.1491, 0.6035], ["O", 0.1734, 0.7336, 0.6843], ["O", 0.5517, 0.8213, 0.5558], ["O", 0.2911, 0.522, 0.8541], ["O", 0.4211, 0.3855, 0.7833], ["O", 0.8773, 0.5768, 0.7165], ["O", 0.8619, 0.608, 0.6378], ["Al", 0.8596, 0.0002, 0.525], ["Al", 0.877, 0.2195, 0.677], ["Hf", 0.1815, 0.824, 0.7439], ["Al", 0.7475, 0.8302, 0.8207], ["Hf", 0.7976, 0.3638, 0.7674], ["O", 0.7468, 0.9098, 0.5076], ["Hf", 0.901, 0.7327, 0.5951], ["Al", 0.2657, 0.0072, 0.6027], ["O", 0.9893, 0.0422, 0.636], ["O", 0.3006, 0.517, 0.9428], ["Hf", 0.0081, 0.6544, 0.6804], ["O", 0.2745, 0.2418, 0.5189], ["O", 0.7412, 0.7576, 0.5763], ["Al", 0.2582, 0.7711, 0.6404], ["Hf", 0.4752, 0.6256, 0.6757], ["O", 0.4955, 0.1309, 0.5056], ["Hf", 0.5493, 0.4969, 0.7527], ["O", 0.6224, 0.9982, 0.592], ["O", 0.1872, 0.0171, 0.5543], ["O", 0.314, 0.1367, 0.6145], ["O", 0.5099, 0.6738, 0.7371], ["Al", 0.2975, 0.0908, 0.7677], ["O", 0.1951, 0.2065, 0.8972], ["O", 0.5339, 0.8296, 0.9082], ["O", 0.1185, 0.6126, 0.4853], ["O", 0.1297, 0.8218, 0.8045], ["O", 0.5082, 0.3672, 0.9665], ["O", 0.8779, 0.286, 0.9899], ["O", 0.0645, 0.6312, 0.6137], ["O", 0.8427, 0.5182, 0.8468], ["Hf", 0.9285, 0.6138, 0.7762], ["O", 0.733, 0.6544, 0.8982], ["Al", 0.0815, 0.313, 0.8848], ["O", 0.6263, 0.5341, 0.691], ["Al", 0.1019, 0.7732, 0.9316], ["O", 0.4209, 0.4714, 0.7117], ["O", 0.3715, 0.3491, 0.5901], ["O", 0.5118, 0.5704, 0.8098], ["O", 0.9995, 0.1969, 0.71], ["Hf", 0.2143, 0.6978, 0.8272], ["Hf", 0.525, 0.8665, 0.6281], ["O", 0.7384, 0.9696, 0.7983], ["Al", 0.6445, 0.066, 0.6865], ["Hf", 0.8755, 0.0569, 0.833], ["Hf", 0.4708, 0.7534, 0.7933], ["O", 0.9428, 0.6308, 0.5436], ["Al", 0.6405, 0.7451, 0.9283], ["O", 0.3842, 0.92, 0.5921], ["O", 0.578, 0.1594, 0.6533], ["O", 0.556, 0.6606, 0.9659], ["O", 0.0745, 0.9489, 0.7128], ["Hf", 0.3779, 0.8748, 0.9031], ["O", 0.8477, 0.146, 0.5207], ["O", 0.2028, 0.8022, 0.5154], ["O", 0.6221, 0.3348, 0.7518], ["O", 0.0475, 0.2107, 0.5576], ["Al", 0.6728, 0.2436, 0.8392], ["O", 0.8489, 0.7349, 0.8035], ["Al", 0.6639, 0.4019, 0.5764], ["O", 0.3971, 0.7868, 0.663], ["Al", 0.8626, 0.497, 0.5358], ["O", 0.3023, 0.7113, 0.7731], ["Hf", 0.7754, 0.487, 0.67], ["Hf", 0.3657, 0.5208, 0.5818], ["O", 0.9013, 0.4464, 0.4851], ["O", 0.6041, 0.0966, 0.738], ["O", 0.9496, 0.036, 0.7814], ["O", 0.7357, 0.8367, 0.9558], ["O", 0.407, 0.2908, 0.8748], ["Al", 0.1035, 0.9066, 0.534], ["O", 0.3494, 0.5681, 0.6391], ["O", 0.2855, 0.2918, 0.6868], ["O", 0.126, 0.3318, 0.8304], ["O", 0.8398, 0.9468, 0.5785], ["O", 0.0766, 0.4614, 0.9017], ["Al", 0.102, 0.4333, 0.7906], ["O", 0.0304, 0.1445, 0.8481], ["O", 0.7242, 0.5189, 0.7797], ["O", 0.6654, 0.1644, 0.9752], ["Al", 0.0546, 0.9264, 0.6582], ["O", 0.3621, 0.7834, 0.8484], ["O", 0.9904, 0.9565, 0.5028], ["O", 0.368, 0.8447, 0.9697], ["O", 0.1831, 0.9167, 0.9279], ["O", 0.5673, 0.6979, 0.6265], ["Hf", 0.8983, 0.2589, 0.5746], ["Al", 0.3389, 0.3542, 0.7348], ["Hf", 0.1133, 0.3235, 0.6908], ["O", 0.2617, 0.7262, 0.5864], ["O", 0.1879, 0.3867, 0.7479], ["O", 0.5855, 0.2639, 0.5718], ["O", 0.7456, 0.1791, 0.8811], ["O", 0.9533, 0.2985, 0.6388], ["O", 0.6118, 0.9248, 0.6742], ["Hf", 0.8126, 0.2022, 0.9374], ["O", 0.8484, 0.0421, 0.9481], ["Hf", 0.4419, 0.2692, 0.5354], ["O", 0.624, 0.3853, 0.8419], ["Al", 0.2075, 0.5408, 0.8991], ["Al", 0.1579, 0.1535, 0.5309], ["O", 0.2865, 0.9532, 0.7507], ["O", 0.5089, 0.9122, 0.7886], ["Hf", 0.6707, 0.5674, 0.8427], ["O", 0.734, 0.5386, 0.5587], ["Hf", 0.3786, 0.8121, 0.5424], ["O", 0.0999, 0.1115, 0.9769], ["Al", 0.5349, 0.2171, 0.7609], ["O", 0.1211, 0.673, 0.9769], ["O", 0.6306, 0.7363, 0.8248], ["O", 0.032, 0.7087, 0.7407], ["Hf", 0.0728, 0.4572, 0.6105], ["Hf", 0.0798, 0.0827, 0.9141], ["O", 0.7374, 0.3876, 0.6235], ["O", 0.7746, 0.3471, 0.5385], ["Al", 0.8478, 0.0338, 0.625], ["O", 0.9588, 0.8083, 0.6518], ["O", 0.1925, 0.9125, 0.6358], ["O", 0.6189, 0.6332, 0.4933], ["O", 0.1922, 0.5067, 0.5661], ["O", 0.5718, 0.156, 0.8121], ["O", 0.394, 0.8967, 0.4894], ["O", 0.3898, 0.1991, 0.749], ["Al", 0.333, 0.1648, 0.8743], ["O", 0.7974, 0.0855, 0.6775], ["O", 0.1847, 0.6905, 0.8949], ["Hf", 0.8953, 0.565, 0.9007], ["O", 0.9786, 0.2347, 0.9163], ["O", 0.4634, 0.4128, 0.5053], ["O", 0.5409, 0.4963, 0.5842], ["O", 0.426, 0.6457, 0.5412], ["O", 0.0391, 0.8144, 0.5684], ["O", 0.9645, 0.7232, 0.9067], ["O", 0.0647, 0.4822, 0.6761], ["O", 0.1657, 0.3269, 0.6287], ["O", 0.8218, 0.4636, 0.9401], ["O", 0.792, 0.9014, 0.8662], ["Al", 0.6906, 0.8949, 0.5595], ["Al", 0.1416, 0.185, 0.8159], ["Hf", 0.6043, 0.6474, 0.5613], ["O", 0.5279, 0.5305, 0.8896], ["Hf", 0.8726, 0.8726, 0.9196], ["Hf", 0.1213, 0.6626, 0.5495], ["O", 0.153, 0.1444, 0.7629], ["O", 0.9535, 0.4244, 0.5706], ["O", 0.0908, 0.576, 0.8079], ["O", 0.8151, 0.3372, 0.7056], ["Al", 0.3054, 0.2727, 0.631], ["O", 0.9768, 0.9762, 0.8851], ["Al", 0.0349, 0.0728, 0.7395], ["O", 0.9575, 0.4254, 0.7747], ["O", 0.2809, 0.1285, 0.8235], ["O", 0.1321, 0.1209, 0.4769], ["Hf", 0.4732, 0.5146, 0.9458]]}, "structure_after_r2scan": {"lattice_angstrom": [[11.782, 0.0, 0.0], [0.0, 11.782, 0.0], [0.0, 0.0, 31.936]], "sites_fractional": [["Ga", 0.0182, 0.0222, 0.4504], ["In", 0.2326, 0.2453, 0.4531], ["Ga", 0.9994, 0.5222, 0.4558], ["In", 0.2216, 0.7292, 0.4545], ["Ga", 0.4565, 0.0091, 0.4681], ["In", 0.7863, 0.2755, 0.4742], ["Ga", 0.5187, 0.5091, 0.4665], ["In", 0.7096, 0.7558, 0.4635], ["As", 0.1067, 0.3843, 0.4125], ["As", 0.3829, 0.1339, 0.4119], ["As", 0.1135, 0.8747, 0.4095], ["As", 0.3884, 0.6227, 0.4185], ["As", 0.6282, 0.3725, 0.4214], ["As", 0.879, 0.1388, 0.4148], ["As", 0.5929, 0.89, 0.4168], ["As", 0.8737, 0.6502, 0.4166], ["Ga", 0.9988, 0.2508, 0.3674], ["In", 0.2538, 0.0026, 0.3673], ["Ga", 0.995, 0.7515, 0.3668], ["In", 0.2548, 0.502, 0.3694], ["Ga", 0.5091, 0.2575, 0.3703], ["In", 0.7462, 0.9986, 0.3712], ["Ga", 0.4981, 0.7521, 0.3701], ["In", 0.752, 0.5025, 0.372], ["As", 0.1151, 0.125, 0.3228], ["As", 0.385, 0.375, 0.3228], ["As", 0.1151, 0.625, 0.3228], ["As", 0.385, 0.875, 0.3228], ["As", 0.6151, 0.125, 0.3228], ["As", 0.885, 0.375, 0.3228], ["As", 0.6151, 0.625, 0.3228], ["As", 0.885, 0.875, 0.3228], ["Ga", 0.0, 0.0, 0.2767], ["In", 0.25, 0.25, 0.2767], ["Ga", 0.0, 0.5, 0.2767], ["In", 0.25, 0.75, 0.2767], ["Ga", 0.5, 0.0, 0.2767], ["In", 0.75, 0.25, 0.2767], ["Ga", 0.5, 0.5, 0.2767], ["In", 0.75, 0.75, 0.2767], ["As", 0.1151, 0.375, 0.2306], ["As", 0.385, 0.125, 0.2306], ["As", 0.1151, 0.875, 0.2306], ["As", 0.385, 0.625, 0.2306], ["As", 0.6151, 0.375, 0.2306], ["As", 0.885, 0.125, 0.2306], ["As", 0.6151, 0.875, 0.2306], ["As", 0.885, 0.625, 0.2306], ["Ga", 0.0, 0.25, 0.1845], ["In", 0.25, 0.0, 0.1845], ["Ga", 0.0, 0.75, 0.1845], ["In", 0.25, 0.5, 0.1845], ["Ga", 0.5, 0.25, 0.1845], ["In", 0.75, 0.0, 0.1845], ["Ga", 0.5, 0.75, 0.1845], ["In", 0.75, 0.5, 0.1845], ["As", 0.1151, 0.125, 0.1383], ["As", 0.385, 0.375, 0.1383], ["As", 0.1151, 0.625, 0.1383], ["As", 0.385, 0.875, 0.1383], ["As", 0.6151, 0.125, 0.1383], ["As", 0.885, 0.375, 0.1383], ["As", 0.6151, 0.625, 0.1383], ["As", 0.885, 0.875, 0.1383], ["Ga", 0.0056, 0.9934, 0.0961], ["In", 0.2601, 0.2441, 0.0877], ["Ga", 0.0025, 0.4955, 0.0924], ["In", 0.2596, 0.7412, 0.0945], ["Ga", 0.4928, 0.0054, 0.0902], ["In", 0.7632, 0.2363, 0.0935], ["Ga", 0.5081, 0.4938, 0.0925], ["In", 0.7491, 0.7476, 0.09], ["As", 0.1108, 0.3653, 0.0429], ["As", 0.3894, 0.1203, 0.0344], ["As", 0.1321, 0.8791, 0.053], ["As", 0.3812, 0.6101, 0.0449], ["As", 0.637, 0.3734, 0.0493], ["As", 0.8786, 0.0879, 0.0501], ["As", 0.5984, 0.8706, 0.0456], ["As", 0.8875, 0.6159, 0.0439], ["Ga", 0.007, 0.2009, 0.0071], ["In", 0.2388, 0.975, 0.9902], ["Ga", 0.0186, 0.7518, 0.012], ["In", 0.2091, 0.5295, 0.0007], ["Ga", 0.5441, 0.2457, 0.9991], ["In", 0.716, 0.997, 0.9961], ["Ga", 0.4659, 0.7603, 0.0008], ["In", 0.805, 0.4399, 0.0002], ["O", 0.7686, 0.1492, 0.5998], ["Al", 0.5965, 0.019, 0.7851], ["Hf", 0.4327, 0.4214, 0.8431], ["O", 0.7934, 0.2253, 0.8044], ["O", 0.3656, 0.0322, 0.8954], ["O", 0.9933, 0.845, 0.9662], ["Al", 0.6161, 0.1413, 0.6019], ["O", 0.1614, 0.7229, 0.6829], ["O", 0.5383, 0.8137, 0.5536], ["O", 0.2842, 0.5089, 0.8525], ["O", 0.4292, 0.3658, 0.7826], ["O", 0.8645, 0.5695, 0.7155], ["O", 0.8479, 0.5954, 0.6365], ["Al", 0.8463, 0.9921, 0.5231], ["Al", 0.8698, 0.2144, 0.6743], ["Hf", 0.1694, 0.8158, 0.7426], ["Al", 0.7379, 0.8254, 0.8196], ["Hf", 0.7914, 0.357, 0.7658], ["O", 0.7341, 0.9002, 0.506], ["Hf", 0.8865, 0.7197, 0.5943], ["Al", 0.2511, 0.999, 0.6023], ["O", 0.9731, 0.0321, 0.6341], ["O", 0.2949, 0.5118, 0.9416], ["Hf", 0.9959, 0.6437, 0.6798], ["O", 0.2615, 0.2341, 0.5187], ["O", 0.727, 0.7498, 0.5754], ["Al", 0.2456, 0.7641, 0.6399], ["Hf", 0.4629, 0.6205, 0.6763], ["O", 0.4788, 0.121, 0.5063], ["Hf", 0.5468, 0.4928, 0.7517], ["O", 0.6077, 0.9894, 0.5908], ["O", 0.1747, 0.0071, 0.5533], ["O", 0.2983, 0.1281, 0.6153], ["O", 0.5033, 0.6706, 0.737], ["Al", 0.2905, 0.0839, 0.7651], ["O", 0.1934, 0.206, 0.8946], ["O", 0.5268, 0.8239, 0.9058], ["O", 0.111, 0.6026, 0.485], ["O", 0.1187, 0.8154, 0.8033], ["O", 0.5013, 0.3652, 0.9655], ["O", 0.8798, 0.28, 0.986], ["O", 0.0466, 0.6152, 0.6122], ["O", 0.8418, 0.522, 0.8435], ["Hf", 0.915, 0.607, 0.7753], ["O", 0.7253, 0.6465, 0.8974], ["Al", 0.0785, 0.3086, 0.8856], ["O", 0.6146, 0.5295, 0.6899], ["Al", 0.0964, 0.7651, 0.9309], ["O", 0.4106, 0.4706, 0.7142], ["O", 0.356, 0.3413, 0.5893], ["O", 0.505, 0.5622, 0.8087], ["O", 0.9947, 0.1902, 0.7057], ["Hf", 0.204, 0.6925, 0.8259], ["Hf", 0.5122, 0.8602, 0.6281], ["O", 0.7271, 0.9676, 0.8002], ["Al", 0.6303, 0.0642, 0.6861], ["Hf", 0.8697, 0.0492, 0.833], ["Hf", 0.4627, 0.7492, 0.7927], ["O", 0.9279, 0.6228, 0.5411], ["Al", 0.6332, 0.7404, 0.927], ["O", 0.3698, 0.9114, 0.5917], ["O", 0.5625, 0.1523, 0.6513], ["O", 0.5482, 0.6575, 0.9643], ["O", 0.0614, 0.9414, 0.7113], ["Hf", 0.3705, 0.8683, 0.9017], ["O", 0.8335, 0.1376, 0.5164], ["O", 0.1897, 0.792, 0.516], ["O", 0.6201, 0.3304, 0.7489], ["O", 0.0331, 0.1987, 0.5552], ["Al", 0.6706, 0.2374, 0.8386], ["O", 0.8364, 0.7342, 0.7984], ["Al", 0.649, 0.3947, 0.5746], ["O", 0.3837, 0.7804, 0.6629], ["Al", 0.8486, 0.4893, 0.5335], ["O", 0.2921, 0.7057, 0.772], ["Hf", 0.7624, 0.4771, 0.669], ["Hf", 0.3494, 0.5146, 0.5822], ["O", 0.8863, 0.4405, 0.482], ["O", 0.5942, 0.0969, 0.738], ["O", 0.9342, 0.0383, 0.7783], ["O", 0.7254, 0.8318, 0.9551], ["O", 0.4083, 0.2831, 0.8739], ["Al", 0.0893, 0.8957, 0.5345], ["O", 0.3409, 0.5566, 0.6399], ["O", 0.2816, 0.293, 0.6864], ["O", 0.1077, 0.3212, 0.8298], ["O", 0.825, 0.9411, 0.5764], ["O", 0.0716, 0.4558, 0.9013], ["Al", 0.0929, 0.428, 0.7913], ["O", 0.0378, 0.1142, 0.8452], ["O", 0.7196, 0.5142, 0.7787], ["O", 0.6597, 0.1639, 0.9727], ["Al", 0.0383, 0.9171, 0.657], ["O", 0.3537, 0.7761, 0.8474], ["O", 0.9792, 0.9478, 0.5019], ["O", 0.3624, 0.8415, 0.9685], ["O", 0.1776, 0.9071, 0.9246], ["O", 0.5518, 0.6908, 0.6252], ["Hf", 0.8834, 0.2498, 0.5706], ["Al", 0.3357, 0.3479, 0.7351], ["Hf", 0.1105, 0.3203, 0.6941], ["O", 0.2501, 0.7121, 0.5869], ["O", 0.1866, 0.3818, 0.7502], ["O", 0.5717, 0.2565, 0.5701], ["O", 0.7478, 0.1643, 0.8779], ["O", 0.9322, 0.2936, 0.633], ["O", 0.598, 0.9218, 0.6736], ["Hf", 0.811, 0.1927, 0.9353], ["O", 0.8381, 0.0342, 0.9495], ["Hf", 0.4287, 0.2633, 0.5344], ["O", 0.6242, 0.38, 0.8413], ["Al", 0.2026, 0.5339, 0.8978], ["Al", 0.1464, 0.1431, 0.5299], ["O", 0.2738, 0.9463, 0.7487], ["O", 0.5009, 0.9082, 0.7871], ["Hf", 0.6648, 0.5627, 0.8417], ["O", 0.7205, 0.5316, 0.5568], ["Hf", 0.3654, 0.8036, 0.5421], ["O", 0.0996, 0.1052, 0.9731], ["Al", 0.524, 0.2203, 0.7624], ["O", 0.1205, 0.6698, 0.9768], ["O", 0.6217, 0.7302, 0.8239], ["O", 0.0221, 0.6986, 0.7397], ["Hf", 0.0541, 0.4393, 0.6101], ["Hf", 0.0865, 0.0695, 0.9097], ["O", 0.718, 0.3834, 0.6223], ["O", 0.759, 0.3404, 0.5357], ["Al", 0.8316, 0.0281, 0.623], ["O", 0.9463, 0.7965, 0.6506], ["O", 0.1769, 0.9028, 0.6344], ["O", 0.6069, 0.6269, 0.4918], ["O", 0.1779, 0.4935, 0.5667], ["O", 0.5653, 0.1542, 0.8121], ["O", 0.3786, 0.8858, 0.4877], ["O", 0.3821, 0.1912, 0.7462], ["Al", 0.3295, 0.1608, 0.8719], ["O", 0.7833, 0.0847, 0.6749], ["O", 0.1778, 0.6824, 0.8934], ["Hf", 0.8895, 0.5601, 0.8989], ["O", 0.9751, 0.2223, 0.9119], ["O", 0.4504, 0.4007, 0.5008], ["O", 0.5251, 0.4869, 0.5803], ["O", 0.4101, 0.6372, 0.5396], ["O", 0.0253, 0.8024, 0.5682], ["O", 0.9588, 0.7161, 0.9069], ["O", 0.0512, 0.4707, 0.676], ["O", 0.1507, 0.3134, 0.631], ["O", 0.8171, 0.4531, 0.9365], ["O", 0.7912, 0.886, 0.8654], ["Al", 0.6775, 0.8867, 0.5583], ["Al", 0.1368, 0.1781, 0.8139], ["Hf", 0.5899, 0.6395, 0.5601], ["O", 0.52, 0.5236, 0.8885], ["Hf", 0.865, 0.8664, 0.9208], ["Hf", 0.1074, 0.6493, 0.5497], ["O", 0.1451, 0.1394, 0.7603], ["O", 0.9434, 0.4141, 0.5657], ["O", 0.0813, 0.57, 0.808], ["O", 0.8111, 0.3304, 0.7039], ["Al", 0.293, 0.265, 0.631], ["O", 0.9622, 0.9766, 0.8881], ["Al", 0.0251, 0.0675, 0.7376], ["O", 0.9528, 0.4175, 0.7717], ["O", 0.2784, 0.1274, 0.8206], ["O", 0.1244, 0.1132, 0.4753], ["Hf", 0.4666, 0.5116, 0.945]]}, "definitions": "The barrier for holes is the channel's valence edge less the insulator's, and that for electrons is the insulator's conduction edge less the channel's. By our own rule, the glass's valence edge passes over one filled level for every 20 anions, which in oxides usually puts it 0.2 to 0.7 eV under the highest, and with nitrogen can put it further. Its conduction edge passes over up to as many empty levels that are spread over fewer than ten atoms.", "run_times": ["r²SCAN and HSE06 on the channel's crystal in our DFT code (8 atoms): 279 s on 16 vCPUs (AMD EPYC).", "melt, quench and vibrations of the glass with PET-MAD, 6 runs (110 atoms): 1,183 to 3,055 s each on 4 vCPUs (AMD EPYC, Intel Xeon).", "r²SCAN relaxation of the glass in our DFT code, 6 runs (110 atoms): 103 to 421 s each on 16 vCPUs (AMD EPYC, Intel Xeon).", "levels of the glass in our DFT code, once with HSE06 and twice with dielectric-dependent PBE0, 6 runs (110 atoms): 289 to 497 s each on 16 vCPUs (AMD EPYC).", "melt and quench of the insulator on the channel with PET-MAD, 10 runs (254 atoms): 557 to 2,826 s each on 16 vCPUs (AMD EPYC, Intel Xeon).", "r²SCAN relaxation of the stack in our DFT code, 10 runs (254 atoms): 331 to 510 s each on 16 vCPUs (AMD EPYC, Intel Xeon)."]}